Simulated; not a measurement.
{"molecule": "CoO", "what": "How cobalt monoxide ionises, takes up an electron and breaks into ions, in the gas", "formula": "CoO", "about": "Each species is calculated as one molecule in vacuum, in its lowest form found. Molecules are chosen to fill series, and some have never been made.", "series": ["The ions of MO, in the gas", "The ions of Co(O)Hₙ, in the gas", "The ions of CoOFₙ, in the gas", "The ions of CoOClₙ, in the gas", "The ions of CoOBrₙ, in the gas", "The ions of CoOIₙ, in the gas", "The ions of CoO(OH)ₙ, in the gas", "Ions by the loss of O from MO, in the gas", "Ions by the loss of O from Co(O)Hₙ, in the gas", "Ions by the loss of O from CoOFₙ, in the gas", "Ions by the loss of O from CoOClₙ, in the gas", "Ions by the loss of O from CoOBrₙ, in the gas", "Ions by the loss of O from CoOIₙ, in the gas", "Ions by the loss of O from CoO(OH)ₙ, in the gas"], "method": {"program": "PySCF 2.15.1, with density fitting. Our own code converges most of its orbitals, by direct minimisation, moves the atoms, and does some of its sums in a faster order.", "structures": "Relaxed in ωB97X-D3(BJ) and def2-TZVP (def2-SVP on C and H past 12 atoms), with core potentials beyond Kr, and with diffuse s and p functions for an anion. Differences of its forces gave the harmonic vibrations. Hirshfeld's charges and spins rest on spherical, spin-restricted Hartree–Fock atoms in their ground configurations, with fractional fillings.", "search": "A neutral's shapes, conformers and spins were searched with the learned potential OrbMol-v2, and then with DFT. Each ion was relaxed in its likely spins, first in def2-SVP, from the neutral's structure, from forms that the potential proposed and, with up to 8 atoms, from stretched and bent ones. It's the lowest form that any start reached, even if its bonds changed. Other isomers weren't searched for, and may lie lower.", "energies": "Differences of single points on those structures, with all electrons and scalar relativity (X2C), in x2c-TZVPPall with diffuse s, p and d functions (on H, x2c-TZVPall with a diffuse s). Each electronic state is the lowest found in ωB97X-D3(BJ), and the other methods start from it. Open shells are unrestricted, and so is a singlet where that was found to lower it. The main method is ωB97M-V, whose VV10 term is added after convergence, and B2GP-PLYP is a double hybrid. Each species has the spin that is lowest in ωB97M-V, unless all three other functionals put another lower. PBE0, and r²SCAN more so, tend to spread a hole or an extra electron too widely, which makes such ions too stable. An anion counts only if it holds its electron, in ωB97M-V and at its own structure, since the energy of one that doesn't depends on the basis.", "CCSD(T)": "On BHandHLYP's determinant of the same state, in x2c-QZVPPall with diffuse s to f functions (on H, x2c-TZVPPall with diffuse s and p). The empty orbitals are cut to the natural ones with fillings over about 10⁻⁴, and MP2 adds the rest. The valence is correlated, with the outer core of groups 1 to 12 and the filled d shell of groups 13 and 14. It isn't extrapolated to a complete basis.", "shared_terms": "Every method's value includes the same spin–orbit shift, from two-component X2C with Boettger's screening, in a split-valence basis, with 30% exact and 70% non-collinear Slater exchange, whose spin part is scaled where a transition metal's spin would otherwise change. In tests that scaling itself lowered a state by up to 0.14 eV (2% of an ionisation energy), and which states had it isn't recorded. The shift can also miss much of a degenerate level's lowering, which matters most in small radicals of heavy metals. Adiabatic values and thresholds are for 0 K, with the same unscaled zero-point energies. Vertical ones have none. An affinity is positive where the anion lies below the neutral."}, "checks_against_measurements": ["On 24 measured vertical ionisation energies of transition metals' compounds (d⁰ and d¹⁰ halides and oxides, metallocenes and two carbonyls), ωB97M-V is off by a mean of 0.22 eV (2.3%), which passes the limit of 5% that was set beforehand, as do its trends. It had no case like this one, so this counts as unchecked.", "On 23 measured adiabatic ionisation energies of transition metals' compounds (small oxides, carbonyls, Cp compounds and three monofluorides), ωB97M-V is off by a mean of 0.22 eV (2.9%), which passes the limit of 5% that was set beforehand, as do its trends. It had no case like this one, so this counts as unchecked.", "On 36 measured adiabatic electron affinities of transition metals' compounds (mostly oxides and carbonyls, with only two halides), ωB97M-V is off by a mean of 0.20 eV (9.8%), which passes the limit of 12% that was set beforehand, as do its trends. It had no case like this one, so this counts as unchecked.", "On 14 measured vertical detachment energies (two thirds of them of metal halides' closed-shell anions), ωB97M-V is off by a mean of 0.13 eV (2.7%), but that is too few to judge. It gave no value for 1 more. Its mean signed error is -2.0%, and its largest is 0.22 eV. Its differences between related molecules are 17% off, and 5 of the 5 that are clearly not zero have the right sign. The other methods' mean errors are PBE0-D3(BJ) 11.1% on 14, r²SCAN-D4 15.0% on 14, B2GP-PLYP-D3(BJ) 5.4% on 14, CCSD(T) 1.2% on 14.", "On 16 measured thresholds of dissociative ionisation (of halomethanes, three hydrides and three carbonyls), ωB97M-V is off by a mean of 0.25 eV (2.1%), which passes the limit of 3% that was set beforehand, as do its trends. It had no case like this one, so this counts as unchecked.", "Vertical affinities and the other thresholds have no check of their own."], "check_of_the_search": "120 of these molecules, of up to 25 atoms, were drawn at random and calculated again from other starts, with twice the search. Of 63 main-group ones, 59 kept their ionisation energies and adiabatic affinity within 0.05 eV (about 0.5% of an ionisation energy), and in 1 a value changed by over 0.2 eV or only one search found the ion. Of 57 with a transition metal, 54 kept their ionisation energies and adiabatic affinity within 0.05 eV (about 0.5% of an ionisation energy), and in none a value changed by over 0.2 eV or only one search found the ion.", "check_in_a_second_code": "Psi4 1.11 repeated ωB97M-V's single points for 56 small molecules drawn at random, from its own first guess and with no search for the electronic state. Of 99 adiabatic ionisation energies and affinities, 88 agree within 0.02 eV (about 0.2% of an ionisation energy, or 1% of an affinity), and 9 differ by over 0.1 eV. In 8 of those Psi4's total energies are the higher, as they would be if it stopped in a higher state. The median difference is 0.3 meV. ", "doubts": ["Some of these results are doubtful; see the notes after them."], "ionisation": {"vertical_ionisation_energy": {"eV": {"ωB97M-V": 8.7, "PBE0-D3(BJ)": 8.59, "r²SCAN-D4": 8.66, "B2GP-PLYP-D3(BJ)": 8.07, "CCSD(T)": 8.69}, "agreement": "They agree on its sign, and span 0.63 eV (7% of ωB97M-V's).", "of_which_eV": {"spin–orbit": 0.0}}, "adiabatic_ionisation_energy": {"eV": {"ωB97M-V": 8.7, "PBE0-D3(BJ)": 8.59, "r²SCAN-D4": 8.66, "B2GP-PLYP-D3(BJ)": 8.08, "CCSD(T)": 8.69}, "agreement": "They agree on its sign, and span 0.62 eV (7% of ωB97M-V's).", "of_which_eV": {"zero-point": -0.01, "spin–orbit": 0.0}}, "the_ion's_relaxation_from_the_neutral's_structure_in_ωB97M-V_eV": 0.0, "the_orbital_that_is_emptied_in_ωB97M-V": {"percent_on": {"Co 4s": 46, "Co 3d": 45, "O 2p": 8}, "rms_radius_Å": 1.3, "without_that_electron_it_is_a": "quintet"}}, "attachment": {"vertical_electron_affinity": {"eV": {"ωB97M-V": 1.47, "PBE0-D3(BJ)": 1.53, "r²SCAN-D4": 1.52, "B2GP-PLYP-D3(BJ)": 1.93, "CCSD(T)": 1.52}, "agreement": "They agree on its sign, and span 0.46 eV (31% of ωB97M-V's).", "of_which_eV": {"spin–orbit": 0.0}}, "adiabatic_electron_affinity": {"eV": {"ωB97M-V": 1.51, "PBE0-D3(BJ)": 1.56, "r²SCAN-D4": 1.58, "B2GP-PLYP-D3(BJ)": 1.95, "CCSD(T)": 1.56}, "agreement": "They agree on its sign, and span 0.44 eV (29% of ωB97M-V's).", "of_which_eV": {"zero-point": 0.01, "spin–orbit": 0.0}}, "anion's_vertical_detachment_energy": {"eV": {"ωB97M-V": 1.59, "PBE0-D3(BJ)": 1.64, "r²SCAN-D4": 1.64, "B2GP-PLYP-D3(BJ)": 2.29, "CCSD(T)": 1.69}, "agreement": "They agree on its sign, and span 0.70 eV (44% of ωB97M-V's).", "of_which_eV": {"spin–orbit": 0.0}}, "the_ion's_relaxation_from_the_neutral's_structure_in_ωB97M-V_eV": -0.04, "the_extra_electron's_orbital_in_the_relaxed_anion_in_ωB97M-V": {"percent_on": {"Co 4s": 56, "O 2p": 12, "Co 3d": 5, "beyond the free atoms' filled and partly filled shells": 23}, "rms_radius_Å": 2.0, "without_that_electron_it_is_a": "quartet"}}, "breaking": {"a_threshold_is": "The least energy that an electron has to bring, for two parts at rest in their lowest forms. An ion can appear later than that, since no barrier or rate of breaking is calculated, and attachment happens only at the molecule's resonances, which aren't calculated either. A negative threshold means that the step gives out energy. To break a bond into neutrals or an ion pair, an electron usually has to excite the molecule first, which can take several eV more than the energy given. Only the breaks that are listed were calculated, and another, such as one within a ligand or the loss of H2 or HX, may need less.", "breaks": [{"parts": [{"species": "Co", "name": "cobalt atom", "spins": {"Co": "quartet", "Co⁺": "triplet", "Co⁻": "triplet"}, "in_ωB97M-V_eV": {"adiabatic ionisation energy": 7.25, "adiabatic electron affinity": 1.0}}, {"species": "O", "name": "oxygen atom", "spins": {"O": "triplet", "O⁺": "quartet", "O⁻": "doublet"}, "in_ωB97M-V_eV": {"adiabatic ionisation energy": 13.79, "adiabatic electron affinity": 1.47}}], "thresholds": [{"bond dissociation energy at 0 K": "CoO → Co + O", "eV": {"ωB97M-V": 4.06, "PBE0-D3(BJ)": 3.9, "r²SCAN-D4": 4.5, "B2GP-PLYP-D3(BJ)": 3.36, "CCSD(T)": 4.49}, "agreement": "They agree on its sign, and span 1.14 eV (28% of ωB97M-V's).", "of_which_eV": {"zero-point": -0.06, "spin–orbit": 0.0}}, {"dissociative ionisation": "e⁻ + CoO → Co⁺ + O + 2 e⁻", "eV": {"ωB97M-V": 11.31, "PBE0-D3(BJ)": 11.52, "r²SCAN-D4": 12.48, "B2GP-PLYP-D3(BJ)": 10.78, "CCSD(T)": 11.89}, "agreement": "They agree on its sign, and span 1.70 eV (15% of ωB97M-V's).", "of_which_eV": {"zero-point": -0.06, "spin–orbit": -0.05}, "dissociation_energy_of_CoO⁺_into_these_in_ωB97M-V_eV": 2.62}, {"dissociative ionisation": "e⁻ + CoO → Co + O⁺ + 2 e⁻", "eV": {"ωB97M-V": 17.85, "PBE0-D3(BJ)": 17.73, "r²SCAN-D4": 18.19, "B2GP-PLYP-D3(BJ)": 17.01, "CCSD(T)": 17.99}, "agreement": "They agree on its sign, and span 1.18 eV (7% of ωB97M-V's).", "of_which_eV": {"zero-point": -0.06, "spin–orbit": 0.0}, "dissociation_energy_of_CoO⁺_into_these_in_ωB97M-V_eV": 9.15}, {"dissociative attachment": "e⁻ + CoO → Co⁻ + O", "eV": {"ωB97M-V": 3.06, "PBE0-D3(BJ)": 3.03, "r²SCAN-D4": 3.59, "B2GP-PLYP-D3(BJ)": 2.49, "CCSD(T)": 3.43}, "agreement": "They agree on its sign, and span 1.10 eV (36% of ωB97M-V's).", "of_which_eV": {"zero-point": -0.06, "spin–orbit": 0.0}, "dissociation_energy_of_CoO⁻_into_these_in_ωB97M-V_eV": 4.58}, {"dissociative attachment": "e⁻ + CoO → Co + O⁻", "eV": {"ωB97M-V": 2.59, "PBE0-D3(BJ)": 2.53, "r²SCAN-D4": 3.01, "B2GP-PLYP-D3(BJ)": 1.98, "CCSD(T)": 3.1}, "agreement": "They agree on its sign, and span 1.12 eV (43% of ωB97M-V's).", "of_which_eV": {"zero-point": -0.06, "spin–orbit": 0.0}, "dissociation_energy_of_CoO⁻_into_these_in_ωB97M-V_eV": 4.11}, {"ion pair": "e⁻ + CoO → Co⁺ + O⁻ + e⁻", "eV": {"ωB97M-V": 9.84, "PBE0-D3(BJ)": 10.15, "r²SCAN-D4": 10.99, "B2GP-PLYP-D3(BJ)": 9.4, "CCSD(T)": 10.5}, "agreement": "They agree on its sign, and span 1.59 eV (16% of ωB97M-V's).", "of_which_eV": {"zero-point": -0.06, "spin–orbit": -0.05}}]}], "notes": ["In ωB97M-V the lowest dissociative ionisation here is e⁻ + CoO → Co⁺ + O + 2 e⁻, at 11.31 eV. It's the lowest in the other methods too.", "In ωB97M-V the lowest dissociative attachment here is e⁻ + CoO → Co + O⁻, at 2.59 eV. It's the lowest in the other methods too."]}, "structures": [{"species": "CoO", "spin": "quartet", "⟨S²⟩_in_ωB97M-V": 3.84, "spins_relaxed": ["doublet", "quartet", "sextet"], "starts_relaxed": {"by the learned potential": 26, "by DFT": 9}, "in_ωB97X-D3(BJ)": {"parts": [{"part": "Co", "count": 1, "Hirshfeld_charge_e": 0.37, "Hirshfeld_spin": 2.25}, {"part": "O", "count": 1, "distances_Å": {"Co–O": 1.611}, "Hirshfeld_charge_e": -0.37, "Hirshfeld_spin": 0.76}], "zero_point_energy_eV": 0.058, "harmonic_wavenumbers_cm⁻¹": "937", "atoms_Å": "Co 0.000 0.000 0.000; O -1.357 0.512 0.702"}}, {"species": "CoO⁺", "spin": "quintet", "⟨S²⟩_in_ωB97M-V": 6.02, "spins_relaxed": ["singlet", "triplet", "quintet"], "starts_relaxed": {"by DFT": 9}, "in_ωB97X-D3(BJ)": {"parts": [{"part": "Co", "count": 1, "Hirshfeld_charge_e": 1.05, "Hirshfeld_spin": 2.71}, {"part": "O", "count": 1, "distances_Å": {"Co–O": 1.627}, "Hirshfeld_charge_e": -0.05, "Hirshfeld_spin": 1.29}], "zero_point_energy_eV": 0.047, "harmonic_wavenumbers_cm⁻¹": "762", "atoms_Å": "Co 0.000 0.000 0.000; O -1.382 0.463 0.723"}}, {"species": "CoO⁻", "spin": "quintet", "⟨S²⟩_in_ωB97M-V": 6.03, "spins_relaxed": ["singlet", "triplet", "quintet"], "electronic_energies_of_other_low_spins_over_this_one_eV": {"triplet": {"ωB97M-V": 0.14, "PBE0-D3(BJ)": 0.21, "r²SCAN-D4": 0.2, "B2GP-PLYP-D3(BJ)": 0.33, "note": "This is a mixture of spins (⟨S²⟩ is 2.53 in ωB97M-V), so the pure triplet's gap may differ much."}}, "starts_relaxed": {"by DFT": 9}, "in_ωB97X-D3(BJ)": {"parts": [{"part": "Co", "count": 1, "Hirshfeld_charge_e": -0.42, "Hirshfeld_spin": 3.35}, {"part": "O", "count": 1, "distances_Å": {"Co–O": 1.666}, "Hirshfeld_charge_e": -0.58, "Hirshfeld_spin": 0.65}], "zero_point_energy_eV": 0.053, "harmonic_wavenumbers_cm⁻¹": "848", "atoms_Å": "Co 0.000 0.000 0.000; O -1.415 0.474 0.740"}}], "notes_on_the_results": {"doubts": ["ωB97M-V is 0.65 eV from CCSD(T) for e⁻ + CoO → Co⁺ + O⁻ + e⁻ (and over 0.35 eV for 4 more thresholds), so the main value is unsure.", "CCSD(T) is unsure, since its triples move it by 0.93 eV for e⁻ + CoO → Co⁺ + O + 2 e⁻ (and over 0.6 eV for 3 more thresholds).", "The double hybrid lies 0.72 eV outside the other functionals' range for e⁻ + CoO → Co + O⁺ + 2 e⁻ (and over 0.6 eV for the anion's vertical detachment energy). Either side may be wrong, as where one determinant describes a species badly.", "In the reference determinant of B2GP-PLYP-D3(BJ), CoO is a mixture of spins (⟨S²⟩ is 4.24, against 3.75 for a pure quartet), which makes B2GP-PLYP-D3(BJ) less sure.", "The triplet of CoO⁻ lies too close to its quintet to be sure of its spin.", "In the reference determinant of B2GP-PLYP-D3(BJ), CoO at the anion's structure is a mixture of spins (⟨S²⟩ is 4.34, against 3.75 for a pure quartet), which makes B2GP-PLYP-D3(BJ) less sure."]}, "run_times": ["search over shapes, conformers and spins, with the learned potential OrbMol-v2 (2 atoms): 11 s on 4 vCPUs (AMD EPYC).", "ωB97X-D3(BJ) relaxations of a neutral species, with its vibrations, and its single points in four functionals and with spin–orbit coupling, and its ions at that structure, its Hartree–Fock orbitals and its dipole in small fields, in PySCF, 3 runs (1 to 2 atoms): 36 to 240 s each on 4 vCPUs (AMD EPYC).", "CCSD(T) in a quadruple-zeta basis, in PySCF, 3 runs (2 atoms): 39 to 158 s each on 8 vCPUs (AMD EPYC).", "ωB97X-D3(BJ) relaxations of a cation, with its vibrations, and its single points in four functionals and with spin–orbit coupling, in PySCF, 3 runs (1 to 2 atoms): 7 to 132 s each on 4 vCPUs (AMD EPYC).", "ωB97X-D3(BJ) relaxations of an anion, with its vibrations, and its single points in four functionals and with spin–orbit coupling, in PySCF, 3 runs (1 to 2 atoms): 10 to 273 s each on 4 vCPUs (AMD EPYC).", "CCSD(T) in a quadruple-zeta basis, in PySCF, 6 runs (1 atoms): 5 to 25 s each on 4 vCPUs (AMD EPYC)."]}